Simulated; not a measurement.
{"formula": "Bi2S3", "space_group": "Pnma", "property": "relaxed structure and ground state", "method": {"name": "PBE0", "program": "dft", "in_general": "The crystal is relaxed with density functional theory in a plane-wave PAW code, using PBE0, a hybrid functional with a quarter of exact exchange, with spin. DFT starts from a learned potential's guess (PET-MAD or PET-OMat) where that lies near the starting structure, and from the starting structure too where the guess goes far. A few collinear magnetic orders are tried wherever a moment survives, and the relaxation keeps the starting symmetry unless such an order lowers it. All this is at 0 K, for perfectly ordered crystals, without zero-point energy, spin–orbit coupling, a Hubbard U or long-range dispersion forces. Here r²SCAN relaxes each crystal first and searches its magnetic orders. PBE0 then relaxes it again on a coarser k-mesh, and its energy is corrected to the usual mesh by the change that r²SCAN shows between the two. In HSE06, where we tested it, that leaves an error of about 2 meV per atom in an insulator, and up to 20 in a metal. Where both functionals give a crystal no moments and a gap of over 0.15 eV, and r²SCAN shows that the coarser mesh displaces its structure, that is corrected in the same way.", "caveats": ["Spin–orbit coupling, which is left out, may narrow this gap. In our tests on 266 insulators with bismuth, pooled over methods from PBE and r²SCAN to hybrids and G₀W₀, it took 0.45 eV off the gap in the median, and up to 1.7."]}, "values": {"volume_Å3_per_atom": 26.09, "density_g_per_cm3": 6.54, "formation_energy_eV_per_atom": -0.365, "band_gap_eV": 2.74, "least_direct_gap_eV": 2.74, "magnetic_order": "none"}, "structure": {"cell": {"a": 11.72, "b": 3.978, "c": 11.192}, "sites": [["Bi", "4c", 0.0239, 0.25, 0.1739], ["Bi", "4c", 0.3469, 0.25, 0.9673], ["S", "4c", 0.0467, 0.25, 0.6279], ["S", "4c", 0.2087, 0.25, 0.3107], ["S", "4c", 0.3779, 0.25, 0.5566]], "relaxed_in": "PBE0", "starting_structure": "a measured one from the Crystallography Open Database", "before_relaxation": {"space_group": "Pnma", "cell": {"a": 11.354, "b": 3.991, "c": 11.188}, "sites": [["Bi", "4c", 0.0167, 0.25, 0.1744], ["Bi", "4c", 0.3408, 0.25, 0.9659], ["S", "4c", 0.0492, 0.25, 0.6287], ["S", "4c", 0.2171, 0.25, 0.308], ["S", "4c", 0.3752, 0.25, 0.5575]]}}, "measured": ["Measured at an unlisted temperature: a = 11.354 Å, b = 3.991 Å and c = 11.188 Å (Kyono and Kimata, American Mineralogist 89, 932, 2004; COD 9003474). The relaxed volume is 2.9% larger. In the measured cell, the relaxed fractional coordinates put every atom within 0.10 Å of its measured place."], "notes_on_the_results": {"notes": ["Relaxed Bi₂S₃: space group Pnma, 20 atoms in the primitive cell, 26.09 Å³ per atom, 6.54 g/cm³", "Neighbours: Bi1 has 6 S (3 at 2.65, 2 at 3.09 and 1 at 3.10 Å) [1 more S at 3.70 Å]. Bi2 has 5 S (1 at 2.57, 2 at 2.73 and 2 at 2.96 Å) [2 more S at 3.45 Å]. S1 has 5 Bi (1 at 2.57, 2 at 2.96 and 2 at 3.09 Å). S2 has 3 Bi (1 at 2.65 and 2 at 2.73 Å). S3 has 3 Bi (2 at 2.65 and 1 at 3.10 Å, the nearest two 97° apart). The shortest Bi–Bi distance is 3.98 Å.", "The strongest bonds, judged by their lengths, form chains, and the shortest contact between those is Bi–S at 3.10 Å.", "Formation energy: −0.365 eV per atom, from rhombohedral Bi (space group R-3m) and orthorhombic S₈ (space group Fddd).", "Magnetism: no moments.", "r²SCAN had relaxed the crystal to 26.06 Å³ per atom.", "Band gap (PBE0): 2.74 eV, direct, at a point near k = (0, 0, 0.26). The valence bands are as high at a point near k = (0.34, 0, 0.11), to within 0.01 eV. Spin–orbit coupling, which is left out, may narrow this gap. In our tests on 266 insulators with bismuth, pooled over methods from PBE and r²SCAN to hybrids and G₀W₀, it took 0.45 eV off the gap in the median, and up to 1.7. On this structure r²SCAN's gap is 1.76 eV, and direct. Here k is in the reciprocal axes of the conventional cell."]}, "run_times": {"this_calculation": ["r²SCAN single point, 3 runs (20 atoms): from 13 s (12 k-points) to 64 s (20 k-points, spin-polarised) on 4 vCPUs (Intel Xeon), summing to 1.8 min.", "r²SCAN relaxation, 2 runs (20 atoms): 22 s (84 k-points, 2 steps) and 40 s (20 k-points, 8 steps) on 16 vCPUs (Intel Xeon).", "PBE0 relaxation (20 atoms, 12 k-points, 8 steps): 24 min on 16 vCPUs (Intel Xeon).", "r²SCAN single point with band energies, 3 runs (20 atoms, 20 k-points): from 11 s (bands at 35 k-points) to 24 s (bands at 59 k-points) on 16 vCPUs (Intel Xeon), summing to 58 s.", "r²SCAN single point with band energies (20 atoms, 20 k-points, bands at 13 k-points): 26 s on 4 vCPUs (Intel Xeon).", "PBE0 single point with band energies (20 atoms, 24 k-points, bands at 5 k-points): 3.0 min on 32 vCPUs (Intel Xeon).", "Together these used 8.8 vCPU-hours."]}}